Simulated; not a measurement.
{"formula": "ScAu", "space_group": "Pnma", "property": "relaxed structure and formation energy", "method": {"name": "r²SCAN", "program": "our DFT code", "known_error": "On alloys and other crystals with few anions or none in our tests, it missed measured formation enthalpies by 0.05 eV per atom and volumes by 1.5% on average. Its competing phases and elements may have used any of our builds. Put on one zero, their energies agreed within 0.13 meV per atom in nine of ten, but about one magnetic run in fifty ended in another state."}, "notes": ["A learned potential took the relaxation's first steps, and DFT finished it. No distortion of lower symmetry was looked for, except any that an order of spins or orbitals brings, so the crystal may be unstable against one.", "The values with spin–orbit coupling rest on a further run, with no atom moved. All the others leave it out. In our tests on six compounds, our DFT code and VASP differed by 0.01 eV per atom on average in the coupling's effect on the formation energy.", "The hull is built from a list of measured and predicted phases of these elements, in the same method. Most of those were relaxed by a learned potential and then loosely by DFT, which in a few left the potential's cell as it was.", "In our tests the cohesive energies of 22 transition metals missed by 0.4 eV per atom on average, and a compound carries its elements' errors in proportion.", "The states at the Fermi level are averaged over about 0.1 eV.", "The formation energy is relative to hcp Sc (ferromagnetic in r²SCAN, unlike the real metal; the moments lower that metal by about 40 meV per Sc atom) and fcc Au."], "caution": "Some of these results are doubtful; see the notes after them.", "values": {"formation_energy_eV_per_atom": -0.852, "energy_above_hull_meV_per_atom": 8, "cohesive_energy_eV_per_atom": 4.58, "band_gap_eV": 0.0, "states_at_fermi_level_per_eV_per_atom": 0.89, "unenhanced_sommerfeld_coefficient_mJ_per_K2_per_mol_of_atoms": 2.1, "density_g_per_cm3": 10.02, "volume_Å3_per_atom": 20.05, "magnetic_order": "none", "formation_energy_with_spin_orbit_eV_per_atom": -0.9, "band_gap_with_spin_orbit_eV": 0.0, "states_at_fermi_level_with_spin_orbit_per_eV_per_atom": 0.7, "dimensions_of_bonding": 3, "is_polar": false, "nearest_neighbours_Å": {"Sc–Au": 2.82}, "neighbours": {"Sc": "7 Au (1 at 2.82, 4 at 2.88 and 2 at 2.91 Å) and 6 Sc (2 at 3.42 and 4 at 3.62 Å)", "Au": "7 Sc (1 at 2.82, 4 at 2.88 and 2 at 2.91 Å) and 2 Au at 2.92 Å"}, "lowest_mixture_of_other_formulas": [{"formula": "Sc2Au3", "space_group": "I4/mmm", "share_of_atoms": 0.625, "formation_energy_eV_per_atom": -0.858, "structure_is_from": "Alexandria"}, {"formula": "Sc2Au", "space_group": "Pnma", "share_of_atoms": 0.375, "formation_energy_eV_per_atom": -0.715, "structure_is_from": "the Materials Project"}], "energy_above_that_mixture_meV_per_atom": -47}, "measured": ["Measured on ScAu (CsCl type, Pm-3m): band gap 0 eV (a metal, no gap).", "Measured on AuSc (Pm-3m): formation enthalpy -152 kJ/mol.", "Measured on ScAu (Pm-3m): volume 19.14 Å³/atom (diffraction)."], "structure": {"cell": {"a": 6.553, "b": 4.562, "c": 5.364}, "sites": [["Sc", "4c", 0.1867, 0.25, 0.1574], ["Au", "4c", 0.0387, 0.25, 0.6635]], "relaxed_in": "r²SCAN", "before_relaxation": {"source": "a calculated one from the Alexandria database", "space_group": "Pnma", "cell": {"a": 6.628, "b": 4.597, "c": 5.374}, "sites": [["Sc", "4c", 0.1887, 0.25, 0.1599], ["Au", "4c", 0.0387, 0.25, 0.6656]]}}, "notes_on_the_results": {"notes": ["The crystal lies 8 meV per atom above another structure of this formula, one built by analogy with a form of YAu, in space group Cmcm. That structure has a formation energy of −0.860 eV per atom and 20.0 Å³ per atom, and is listed with 4 atoms in its primitive cell. On its own mesh of k-points, that structure's gap is zero in r²SCAN.", "Another structure of this formula, a measured one (COD 1510291) in space group Pm-3m, lies 3 meV per atom below the crystal, which counts as a tie, and its volume is about 3% smaller.", "No lower state came from starting with parallel or opposed spins.", "Spin–orbit coupling's change in the states at the Fermi level is so large that it may come from a sharp peak in the density of states, and is then unreliable."]}, "run_times": {"relaxation_and_ground_state": ["The learned potential PET-MAD, first guess at the structure, which DFT may not use (8 atoms): 5 s on 4 vCPUs (AMD EPYC).", "Our DFT code, r²SCAN single point, 13 runs (8 atoms): from 8 s (200 k-points, light settings) to 44 s (200 k-points, spin-polarised, light settings) on 4 vCPUs (Intel Xeon), summing to 4.4 min.", "Our DFT code, r²SCAN single point, 4 runs (16 atoms, 96 k-points, spin-polarised, light settings): 15 to 31 s each on 16 vCPUs (Intel Xeon), summing to 81 s.", "Our DFT code, r²SCAN relaxation (8 atoms, 240 k-points, 6 steps): 14 s on 16 vCPUs (Intel Xeon).", "Our DFT code, r²SCAN single point with band energies (8 atoms, 280 k-points, bands at 250 k-points): 10 s on 16 vCPUs (Intel Xeon).", "Our DFT code, r²SCAN single point with density of states (8 atoms, 128 k-points, 1,024-point k-mesh for the density of states): 20 s on 4 vCPUs (Intel Xeon).", "Our DFT code, r²SCAN+SOC single point with density of states (8 atoms, 128 k-points, 1,024-point k-mesh for the density of states): 31 s on 16 vCPUs (Intel Xeon).", "Together these used 56 vCPU-minutes."]}}